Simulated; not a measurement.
{"formula": "Ba2MnZrSe5", "space_group": "Cmc2_1", "property": "band gap and magnetic moments under pressure", "method": {"name": "r²SCAN+rVV10, from cells of slightly less and more volume with the shape and atoms relaxed, at 0 K", "program": "dft", "known_error": "In our tests of r²SCAN on nine mostly stiff crystals without moments, the gap's dE/d ln V was on average 1.0 eV from the measured one and its dE/dP 7 meV per GPa, though a soft crystal's error per GPa can be many times that, and those tests say nothing of a magnet's slopes."}, "notes": ["The remaining notes are on the crystal's structure and ground state.", "Without a U, the gap in r²SCAN+rVV10 of a compound with moments on an open d shell can be several times too narrow.", "r²SCAN+rVV10 can choose the wrong magnetic order, or give one to a crystal that really has none."], "structure": {"cell": {"a": 4.17, "b": 18.48, "c": 13.121}, "sites": [["Ba", "4a", 0, 0.1116, 0], ["Ba", "4a", 0, 0.127, 0.374], ["Mn", "4a", 0, 0.4389, 0.2429], ["Zr", "4a", 0, 0.2073, 0.6682], ["Se", "4a", 0, 0.0603, 0.6372], ["Se", "4a", 0, 0.2873, 0.0334], ["Se", "4a", 0, 0.3059, 0.3102], ["Se", "4a", 0, 0.3483, 0.6835], ["Se", "4a", 0, 0.5007, 0.4077]], "relaxed_in": "r²SCAN+rVV10", "starting_structure": "a calculated one from the Alexandria database"}, "values": {"gap_slope_with_pressure_meV_per_GPa": -51.7, "gap_slope_with_log_volume_eV": 2.18, "least_direct_gap_slope_with_log_volume_eV": 1.68, "log_moment_slope_with_log_volume": 0.09, "hydrostatic_bulk_modulus_GPa": 42.1}, "ground_state": {"method": "r²SCAN+rVV10", "program": "dft", "energy_above_hull_meV_per_atom": 27, "band_gap_eV": 0.79, "magnetic_order": "antiferromagnetic"}, "notes_on_the_results": {"notes": ["With 2% less and more volume (steps of 0.02 in ln V), and the shape and atoms relaxed, in the same magnetic order, the pressure changes by +0.88 and −0.80 GPa, which is a bulk modulus of 42.1 GPa. Each 1% of volume changes a by 0.21%, b by 0.45% and c by 0.34%.", "The r²SCAN+rVV10 gap changes by −45 meV when squeezed and by +42 meV when stretched, so dE/d ln V is 2.18 eV and dE/dP is −51.7 meV per GPa.", "The least direct gap changes by −34 meV when squeezed and by +33 meV when stretched, so its dE/d ln V is 1.68 eV and its dE/dP is −40.0 meV per GPa.", "The integral of the spin density's size, which is 0.54 μB per atom, changes by −0.19% when squeezed and by +0.18% when stretched, so d ln m/d ln V is 0.09."]}, "run_times": {"this_property": ["r²SCAN+rVV10 relaxation in a fixed cell, 7 runs (36 atoms, 40 k-points, spin-polarised): from 2.8 min (4 steps) to 6.6 min (6 steps) on 16 vCPUs, summing to 29 min.", "r²SCAN+rVV10 single point with band energies, 3 runs (36 atoms, 40 k-points, spin-polarised): from 1.7 min (bands at 28 k-points) to 2.2 min (bands at 23 k-points) on 16 vCPUs (Intel Xeon), summing to 5.8 min.", "Together these used 9.2 vCPU-hours."]}}